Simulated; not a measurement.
{"formula": "CaMg14CoO16", "space_group": "P4/mmm", "property": "magnetic ground state among collinear orders", "method": {"name": "r²SCAN+U (U = 2.3 eV on Co)", "program": "dft", "known_error": "On oxides and halides with a U in our tests, it told rightly whether a magnet has a net moment or is an antiferromagnet in 158 of 184, missed measured ordered moments by 0.3 μB on average, and gave an order to 10 of 11 that really have none. Its competing phases and elements may have used any of our builds. Put on one zero, their energies agreed within 0.13 meV per atom in nine of ten, but about one magnetic run in fifty ended in another state."}, "notes": ["The moments are spins alone, and a site's is that within a sphere whose radius is about 0.4 of its atom's shortest bond.", "A label such as O6 counts that element's sites, in the structure's order.", "In our tests on oxides, the gap in r²SCAN with a U missed measured ones by 0.5 eV on average, and was about as often too wide as too narrow."], "caution": "Some of these results are doubtful; see the notes after them.", "values": {"magnetic_order": "antiferromagnetic", "kind_of_order_is_decided_in_this_method": true, "net_moment_μB_per_formula_unit": 0.0, "site_moments_μB": {"Co": [2.6, -2.6], "O6": [0.04, -0.04]}, "list_of_orders": [{"order": "the ground state's order (spins opposed in all of the Co–Co pairs at 4.27 Å and none at 8.50 Å)", "energy_meV_per_magnetic_atom": -32}, {"order": "spins opposed in all of the Co–Co pairs at 4.27 Å and half at 8.50 Å", "energy_meV_per_magnetic_atom": -32}, {"order": "spins opposed in all of the Co–Co pairs at 4.27 Å and all at 8.50 Å", "energy_meV_per_magnetic_atom": -32}, {"order": "spins opposed in none of the Co–Co pairs at 4.27 Å and all at 8.50 Å", "energy_meV_per_magnetic_atom": 0.0}, {"order": "parallel spins", "energy_meV_per_magnetic_atom": 0}]}, "structure": {"cell": {"a": 8.498, "c": 4.273}, "sites": [["Ca", "1a", 0, 0, 0], ["Mg", "2f", 0, 0.5, 0], ["Mg", "4j", 0.2535, 0.2535, 0], ["Mg", "4m", 0.256, 0, 0.5], ["Mg", "4o", 0.2509, 0.5, 0.5], ["Co", "1c", 0.5, 0.5, 0], ["O", "1b", 0, 0, 0.5], ["O", "1d", 0.5, 0.5, 0.5], ["O", "2e", 0, 0.5, 0.5], ["O", "4k", 0.2505, 0.2505, 0.5], ["O", "4l", 0.2636, 0, 0], ["O", "4n", 0.2496, 0.5, 0]], "relaxed_in": "r²SCAN+U (U = 2.3 eV on Co)", "starting_structure": "a calculated one from the Materials Project"}, "ground_state": {"method": "r²SCAN+U", "program": "dft", "energy_above_hull_meV_per_atom": 37}, "notes_on_the_results": {"notes": ["By their coarse meshes of k-points, the list's energies can be several meV off.", "Spins are opposed in all of the Co–Co pairs at 4.27 Å. The spins form alternating (001) layers, 4.3 Å apart. The pairs that O bridges at over 140° are Co–O–Co at 4.27 Å (180°), all opposed.", "This is the lowest state found from seven collinear starts. The list's distances and energies, per Co, are from rougher runs with fewer k-points, on the structure relaxed from parallel spins. With the two compared states relaxed and with the full k-points, this state lies 32 meV per Co below parallel spins. The list leaves out further states, from 0.0 up.", "The electrons with a U may settle in several states, and this is the lowest that a search found in this cell. The orbitals with a U have less symmetry than the starting structure, and the atoms were free to follow. A run that starts from free atoms' orbitals, with high parallel spins, ends instead in a metal. That lies 26 meV per atom above the lowest state that a search of the orbitals finds, with both on a starting guess that a learned potential had relaxed and DFT hadn't."]}}